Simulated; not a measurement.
{"formula": "Sn2TeS3", "space_group": "C2/m", "property": "point defect", "of": {"defect": "Mn on Sn's site", "site": ["Sn", "4i", 0.2509, 0, 0.4963]}, "method": {"name": "HSE06 supercell at one k-point, with the atoms held where r²SCAN+rVV10 left them after a search in PBEsol, and corrected for its size", "program": "VASP 6.6.1, with our DFT code for the band gap and the permittivities, and pydefect 0.10.1 for the correction", "known_error": "Twelve levels of V to Ni in five semiconductors, none an oxide or halide, lay 0.2 eV too near the valence band on average and up to 0.75."}, "notes": ["Charges from +4 to −3 were calculated, in a supercell of 48 atoms whose images lie 11.8 Å apart. There, at one mean-value k-point, away from Γ, VASP relaxed 48 defect structures with PBEsol, and then, with r²SCAN+rVV10, the best at each charge that the defect held. A relaxation stops, often at its first step in the second functional, once it is predicted to gain under 4 meV more in the first or 8 meV in the second, and that gain is counted. One that runs out of steps may have up to 50 meV left. The size correction (after Kumagai and Oba) uses a static permittivity of 8 to 20 by axis. Of two sites it is on the one that is lowest at a charge of +3, by 0.18 eV in PBEsol. Its other charges were started only there, and on another site its levels may differ.", "VASP then ran HSE06 on seven of the defect's structures and on the perfect cell, with the atoms held. Those are the states that were stable in r²SCAN or might become so, with any other spin that lay lowest in PBEsol but that neither of the two could hold, and the hybrid hasn't tested any other charge. The valence-band top is the perfect cell's highest level, moved by r²SCAN's step from its k-point to the true top, and the gap of 1.1 eV is HSE06's by our DFT code. These values leave out spin–orbit coupling, which hardly changes the ground state's gap.", "Where Mn has a partly filled d or f shell, its levels are less sure, since its structures and spins come from semilocal functionals, and a hybrid too can misplace such a shell.", "Only the nearest neighbours are listed, so longer bonds may be left out.", "The remaining notes are on the crystal's structure and ground state.", "Without spin–orbit coupling, a narrow gap in r²SCAN+rVV10 of a compound of Sb, Te, Hg or Tl can be too wide as well as too narrow."], "caution": "Some of these results are doubtful; see the notes after them.", "structure": {"cell": {"a": 12.514, "b": 7.539, "c": 9.026, "beta": 133.59}, "sites": [["Sn", "4g", 0, 0.2456, 0], ["Sn", "4i", 0.2509, 0, 0.4963], ["Te", "4i", 0.4339, 0, 0.1658], ["S", "4i", 0.0287, 0, 0.8306], ["S", "8j", 0.2196, 0.2469, 0.6673]], "relaxed_in": "r²SCAN+rVV10", "starting_structure": "a calculated one from the Open Quantum Materials Database"}, "values": {"host_band_gap_eV": 1.06, "stable_charges": null, "transition_levels": [{"charges": "+3/+1", "above_valence_band_eV": null, "below_conduction_band_eV": null}, {"charges": "+1/-1", "above_valence_band_eV": null, "below_conduction_band_eV": null}]}, "ground_state": {"method": "r²SCAN+rVV10", "program": "our DFT code", "energy_above_hull_meV_per_atom": 40, "magnetic_order": "none"}, "notes_on_the_results": {"notes": ["As the Fermi level rises through the gap, the defect's charge seems to go from +3 to +1, then −1. (+3/+1) isn't settled: at a charge of +2, a further electron may well be held like the one before it, but this method can't show by how much. The charge of +1 may not be stable at all, since the state at a charge of +2 may lie lower. (+1/−1) isn't settled: at a charge of 0, a further hole may well be held like the one before it, but this method can't show by how much. The charge of +1 may not be stable at all, since the state at a charge of 0 may lie lower.", "Counting from the valence-band top, the study from r²SCAN+rVV10's energies, in the same gap, has (+3/+1) at 0.24 eV; (+1/−1) unsettled at 0.41 eV.", "At a charge of +3, with four unpaired electrons and 88% of the atoms' spin on one Mn, it has 5 S at 2.37 to 2.47 Å and 1 Te at 3.03 Å, where Sn had 5 S at 2.60 Å and 1 Te at 2.88 Å, and lies 0.3 Å off the site, and one Te atom has moved 1.8 Å off its site, and one S and one Te have formed a bond of 2.50 Å. At a charge of +1, with two unpaired electrons and 75% of the atoms' spin on one Mn, it has 5 S at 2.34 to 2.44 Å and 1 Te at 2.70 Å, where Sn had 5 S at 2.60 Å and 1 Te at 2.88 Å, and one S atom has moved 0.8 Å off its site, and one S and one Te have formed a bond of 2.40 Å. At a charge of −1, with two unpaired electrons and 74% of the atoms' spin on one Mn, it has 5 S at 2.41 Å and 1 Te at 2.72 Å, where Sn had 5 S at 2.60 Å and 1 Te at 2.88 Å.", "In HSE06 some of the charge is in a band at a charge of −3, so that state is left out.", "At a charge of +1 and −1 a carrier has a wide orbital, which in so small a cell gains up to 0.11 eV too much by exchange with itself, so it may be bound that much less.", "These further numbers aren't settled. By HSE06's own states, at +3, +2, +1, 0, −1, −2 and −3, (0/−1) lies 0.03 eV inside the valence band, (+3/+1) lies 0.47 eV above the valence-band top, (+1/−1) lies 0.47 eV above the valence-band top and (+3/+2) lies 0.24 eV inside the conduction band. The energy of so spread an electron depends on the cell. At its one k-point, the perfect crystal's lowest empty level lies 0.05 eV above the conduction-band bottom, and the electron gains up to 0.11 eV by exchange with itself.", "In r²SCAN another spin lay about as low at a charge of +1. The hybrid may not have been run with that spin, so such a charge may be more stable than it seems here.", "The remaining notes are on the crystal's structure and ground state.", "The crystal's relaxation moved far from the starting structure.", "The crystal's relaxation began in space group P-1 with 12 atoms in the primitive cell, and ended within 0.03 Å of the higher symmetry of space group C2/m."]}, "run_times": {"this_property": ["Our DFT code, r²SCAN single point (12 atoms, 36 k-points): 10 s on 4 vCPUs (AMD EPYC).", "Our DFT code, r²SCAN single point (12 atoms, 5×5×5 k-mesh): 8 s on 16 vCPUs (AMD EPYC).", "Our DFT code, r²SCAN single point with band energies, 2 runs (12 atoms, 80 k-points): 12 s (bands at 53 k-points) and 18 s (bands at 247 k-points) on 16 vCPUs (AMD EPYC).", "Our DFT code, r²SCAN single point with band energies (12 atoms, 4×4×4 k-mesh, bands at 4 k-points): 14 s on 4 vCPUs (AMD EPYC).", "Our DFT code, HSE06 single point with band energies (12 atoms, 4×4×4 k-mesh, bands at 4 k-points): 2.6 min on 32 vCPUs (Intel Xeon).", "Our DFT code, r²SCAN DFPT Γ-point phonons, permittivity and Born charges with their ground state (12 atoms, 80 k-points, further k-points of its own for the field's response): 73 s on 16 vCPUs (AMD EPYC).", "pydefect, finite-size charge corrections, 59 runs: 1 to 3 s each on 4 vCPUs, summing to 2.0 min.", "Its runs, timed or not, include those on the perfect crystal, and the semilocal search for the defect's structures."]}}